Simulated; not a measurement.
{"step": "CH3NH* → CH3* + NH*", "face": "HfN(100)", "about": "Part of a network of reactions for the thermal atomic layer deposition of HfN on itself. The slab was cut from the crystal at rev-vdW-DF2's lattice (a = 4.529 Å), and is 6.9 Å thick, with its lowest 50% of atoms held and Hf and N outermost. In rev-vdW-DF2 it had the lowest surface energy of 6 endings with the film's own formula, of 6 low-index faces that aren't polar, each in its smallest cell. In rev-vdW-DF2's tests of this slab with Cl, CO and an adatom, a finer k-mesh than the energies' moved an energy of adsorption by up to 0.02 eV (1.1%), a wider cell (where the site was the same) by 0.01 eV (0.6%), and more held layers by 0.07 eV (3.0%), where the percentages are of those energies' mean size. Its low work function can bring the program's warning of density in the vacuum, but 7.5 Å more vacuum moved the energies of NH₃, NH₂ and Br by at most 0.001 eV (0.1% of their binding). Vibrations are taken on a rigid slab, so by the reduced mass the stretch of a bond to one of its N, other than H's, can be a quarter or more too low.", "method": "Plane-wave PAW DFT in our DFT code. rev-vdW-DF2 made the structures and vibrations, from starts that learned potentials proposed, and r²SCAN+rVV10, optB88-vdW and RPBE are single points on those structures. optB88-vdW is close kin to rev-vdW-DF2, so their agreement shows little, and RPBE has no dispersion, so it binds large fragments too weakly. A star marks what is adsorbed. Each fragment is alone in its cell on a clean face, where a film that grows is crowded and rough. Energies are electronic, with no zero-point energy unless they say so. The slab is Hf40N40, with its lowest 40 atoms held, in a cell of 1.03 nm² by 25 Å, with a dipole correction. Its k-mesh is 2×2 shifted for structures and 3×3 for energies, which are extrapolated from a Gaussian smearing of 0.2 eV. Each energy had a search for lower electronic states. rev-vdW-DF2's also tested for a magnet, and the other methods have spin only where it found one. Wavenumbers are with the slab held still, so by the reduced mass the stretch of a bond to one of its atoms is too low, by up to about half where that atom is much the lighter. Reactants and products are each at their lowest found, and apart, from runs that aren't among those timed here. Atoms count as bonded within 1.22 times the sum of their covalent radii plus 0.1 Å, and hollows of different stacking aren't told apart.", "search": "The learned potential PET-MAD began 18 scans and 40 guesses with the bonds half made, and refined the lowest, which it also tried at 24 other places. Another learned potential climbed from 32 copies of the lowest tops. DFT tried 3 of the lowest paths, and a lower one may exist. Moves between sites and conformers are taken to be faster than the step. One calculator jumped between all these structures, which is the likely cause of any warning on its trajectory's energy.", "known_errors": ["Against 15 barriers of small molecules on Ru, Rh, Ir and NiAl, derived from measurements (three are those of functionals that match molecular beams, one of them RPBE), the mean absolute error was 0.41 eV (46% of the mean size) in rev-vdW-DF2, 0.50 (55%) in r²SCAN+rVV10, 0.35 (39%) in optB88-vdW and 0.16 (18%) in RPBE. On average rev-vdW-DF2 put the 7 from the gas 0.56 eV (77%) too low, the 5 splittings on the surface 0.29 eV (31%) too low and the 3 recombinations 0.28 eV (22%) too high. In rev-vdW-DF2, 29 differences between them of over 0.2 eV (0.87 on average) were 58% off, and 86% had the right sign. So rev-vdW-DF2 missed our pass mark (0.2 eV and 25%, with differences under 50% off and 85% right in sign). RPBE met it. Trends between faces are barely tested. No measured case had a halogen, a precursor or a large ligand, or was on Mo or a silicide.", "A random 162 steps were searched again on PET-MAD alone, about three times as hard and from another seed. In rev-vdW-DF2 its top was over 0.1 eV lower (about 14% of a typical barrier) in 24, and that much higher in 11. Only 10 of the lower ones were converged saddles that lead to the products, and those were at most 0.5 eV lower.", "As a test of the program alone, VASP made r²SCAN+rVV10 single points on the same structures for 1099 steps of smaller fragments without spin. Its barriers differed from our DFT code's by a mean 0.004 eV (0.6% of their mean size), and by at most 0.03."], "outcome": "The top is a saddle that was converged on DFT's forces, with a negative curvature along its mode. DFT relaxations from its two sides gave the structures before and after it. Those could stop at 0.05 eV/Å, so either may be a shelf and no true minimum.", "top_above_the_reactants_eV": {"rev-vdW-DF2": 2.13, "r²SCAN+rVV10": 2.14, "optB88-vdW": 2.06, "RPBE": 2.12, "range": "0.08 eV, 4% of their mean size (0.08 eV without RPBE)"}, "reaction_energy_eV": {"rev-vdW-DF2": 0.01, "r²SCAN+rVV10": -0.32, "optB88-vdW": -0.19, "RPBE": -0.38, "range": "0.39 eV, 173% of their mean size (0.33 eV without RPBE)", "signs": "too near zero to tell"}, "rates": {"about": "By transition-state theory, at kT/h over the highest in free energy of the top and the two sides, with no tunnelling, diffusion or count of equivalent paths. Where two fragments meet, a constant is per site, and is to be multiplied by both coverages. The adsorbate's atoms vibrate harmonically on a rigid slab, with imaginary modes and those under 50 cm⁻¹ raised to that, which understates the entropy of what is loosely bound.", "°C": [200, 300, 400], "forward": {"rev-vdW-DF2_zero_point_change_to_the_top_eV": -0.17, "rev-vdW-DF2_prefactor_over_the_top_at_300_°C_per_s": "2.0e+13", "log10_rate_constant_per_s": {"rev-vdW-DF2": [-7.7, -3.9, -1.2], "r²SCAN+rVV10": [-7.8, -4.0, -1.3], "optB88-vdW": [-6.9, -3.3, -0.7], "RPBE": [-7.6, -3.8, -1.2], "range": [0.9, 0.7, 0.6], "range_without_RPBE": [0.9, 0.7, 0.6]}}, "backward": {"rev-vdW-DF2_zero_point_change_to_the_top_eV": 0.0, "rev-vdW-DF2_prefactor_over_the_top_at_300_°C_per_s": "8.2e+11", "log10_rate_constant_per_s": {"rev-vdW-DF2": [-10.7, -6.8, -4.0], "r²SCAN+rVV10": [-14.3, -9.8, -6.5], "optB88-vdW": [-12.1, -7.9, -4.9], "RPBE": [-14.7, -10.1, -6.8], "range": [4.0, 3.3, 2.8], "range_without_RPBE": [3.6, 3.0, 2.5]}}}, "in_rev-vdW-DF2": {"apart": {"CH3NH*": "N to 2 Hf", "CH3*": "C to 1 Hf", "NH*": "N to 1 Hf"}, "along_the_path": {"before": {"eV_against_the_top_on_the_structures_mesh": -2.08, "parting_C1–N5_Å": 1.45, "bonded": "N to 1 Hf"}, "top": {"eV_against_the_top_on_the_structures_mesh": 0.0, "parting_C1–N5_Å": 2.07, "bonded": "C to 2 Hf; H to 1 Hf; N to 1 Hf"}, "after": {"eV_against_the_top_on_the_structures_mesh": -1.97, "parting_C1–N5_Å": 3.64, "bonded": "C to 1 Hf; N to 1 Hf"}}, "at_the_top": {"bonds_to_the_slab_Å": {"C1–Hf(s)": [2.6, 2.73], "H3–Hf(s)": [2.31], "N5–Hf(s)": [1.93]}, "own_bonds_Å": {"C1–H2": 1.09, "C1–H3": 1.12, "C1–H4": 1.11, "N5–H6": 1.02}, "bader_charge_e": -1.02, "bader_charges_e": {"C1": -0.2, "H2": 0.04, "H3": -0.04, "H4": -0.02, "N5": -1.15, "H6": 0.35}, "work_function_eV": {"clean": 2.87, "with_it": 2.9}, "d_band_centre_of_the_bonded_atoms_when_clean_eV": 1.44, "largest_move_of_a_slab_atom_Å": 0.53, "wavenumbers_cm-1": "528i 126 135 138 207 294 378 593 640 698 812 1064 1395 1449 2670 2839 3047 3517", "structure_Å": "C1 0.00 0.00 2.30; H2 -0.09 0.03 3.39; H3 0.26 1.06 2.02; H4 0.79 -0.76 2.08; N5 -1.97 -0.65 2.31; H6 -2.11 -0.69 3.32; Hf(s) 1.07 0.37 -0.03; Hf(s) -1.85 -0.61 0.39"}}, "run_times": ["a search for a fragment's poses with the learned potential PET-MAD (86 atoms): 184 s on 16 vCPUs (Intel Xeon).", "a search for a step's saddles with the learned potential PET-MAD (86 atoms): 1,698 s on 16 vCPUs (Intel Xeon).", "rev-vdW-DF2 search for a saddle and its ends in our DFT code, with the learned potential PET-MAD choosing the steps (86 atoms): 1,181 s on 16 vCPUs (Intel Xeon).", "rev-vdW-DF2 relaxation of a slab in our DFT code (80 atoms): 41 s on 16 vCPUs (AMD EPYC).", "rev-vdW-DF2 single point on a slab in our DFT code, with a search for lower electronic states, 3 runs (80 to 86 atoms): 50 to 641 s each on 16 vCPUs (AMD EPYC, Intel Xeon).", "r²SCAN+rVV10 single point on a slab in our DFT code, with a search for lower electronic states, 2 runs (80 to 86 atoms): 185 to 207 s each on 16 vCPUs (AMD EPYC).", "optB88-vdW single point on a slab in our DFT code, with a search for lower electronic states, 2 runs (80 to 86 atoms): 68 to 169 s each on 16 vCPUs (AMD EPYC, Intel Xeon).", "RPBE single point on a slab in our DFT code, with a search for lower electronic states, 2 runs (80 to 86 atoms): 60 to 149 s each on 16 vCPUs (AMD EPYC, Intel Xeon).", "searches for saddles and their ends with a learned potential, and not DFT (86 atoms): 18 s on one shared H100.", "rev-vdW-DF2 force constants of an adsorbate by finite differences in our DFT code (86 atoms): 1,617 s on 16 vCPUs (AMD EPYC)."]}